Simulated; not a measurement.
{"formula": "Sc8Ru2Ga", "space_group": "Imm2", "property": "surface energy and work function", "of": {"face": "(0 1 1)", "terminations": ["half a plane of Sc, with ScRu at 1.51 Å beneath it as cut", "half a plane of Sc, with Ga at 0.26 Å beneath it as cut"]}, "method": {"name": "r²SCAN on a slab", "program": "dft", "known_error": "In our r²SCAN tests, work functions were 0.2 eV too low on average and up to 0.7 (37 faces of 16 crystals), and five elements' mean surface energies within 21% of measurement; compounds' are untested."}, "notes": ["The surface stress is rough: in our test on one face of a metal, it went from 0.8 to 1.9 N/m with the mesh and the thickness.", "The cut leaves half of one plane on each side, and a face that ends in a whole plane can have very different values.", "The slab's two sides differ, so its energy and stress are their means, and any pair of numbers is in the order of the terminations.", "The slab is bare and stoichiometric. A learned potential (PET-OMat) chose its cut and starting positions, from which r²SCAN relaxed it, with its middle held. A reconstruction may have been missed, and no other thickness was tried."], "caution": "Some of these results are doubtful; see the notes after them.", "structure": {"cell": {"a": 4.807, "b": 14.65, "c": 6.443}, "sites": [["Sc", "2a", 0, 0, 0], ["Sc", "2b", 0, 0.5, 0.2155], ["Sc", "4d", 0, 0.166, 0.6317], ["Sc", "4d", 0, 0.2099, 0.0936], ["Sc", "4d", 0, 0.3877, 0.7765], ["Ru", "4d", 0, 0.3301, 0.3976], ["Ga", "2a", 0, 0, 0.4222]], "relaxed_in": "r²SCAN", "starting_structure": "a calculated one from the Alexandria database", "slab": {"atoms": 44, "thickness_A": 11.8, "surface_cell": {"a": 8.36, "b": 9.61, "gamma": 106.7}}}, "values": {"mean_surface_energy_J_per_m2": 1.45, "work_function_eV": [3.05, 3.42], "mean_tensile_surface_stress_averaged_over_directions_N_per_m": 1.5, "outer_atoms_move_out_from_slab_middle_A": [{"Sc": -0.28}, {"Sc": -0.4}]}, "ground_state": {"method": "r²SCAN", "program": "dft", "energy_above_hull_meV_per_atom": 28, "magnetic_order": "none"}, "notes_on_the_results": {"notes": ["Relaxing moves Sc atoms by up to 1.5 Å, so the values are of a face that has rearranged, and may no longer end as it was cut.", "The cut breaks 28.6 Sc–Sc (3.02 to 3.53 Å), 9.1 Sc–Ga (2.78 to 3.06 Å) and 6.5 Sc–Ru (2.64 to 2.95 Å) bonds per nm², for the two new faces together.", "Another cut of this face gives 1.43 J/m², as the mean of its two sides."]}, "run_times": {"this_property": ["The learned potential PET-OMat, first guess at the structure, which DFT may not use (11 atoms): 7 s on 4 vCPUs (AMD EPYC).", "The learned potential PET-OMat, screening and relaxations of candidate slabs, 4 runs (at most 112 atoms): from 44 s (1 face) to 6.4 min (14 faces) on 16 vCPUs (AMD EPYC), summing to 9.4 min.", "r²SCAN relaxation in a fixed cell, 5 runs (cell with vacuum): from 43 s (22 atoms, 64 k-points, 5 steps) to 3.4 min (55 atoms, 18 k-points, 8 steps) on 16 vCPUs, summing to 9.9 min.", "r²SCAN single point, 10 runs: from 30 s (22 atoms, 108 k-points, cell with vacuum) to 3.4 min (22 atoms, 540 k-points) on 16 vCPUs, summing to 18 min.", "Together these used 9.8 vCPU-hours.", "These runs were for 5 cuts of its faces together."]}}